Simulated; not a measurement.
{"formula": "ZnS", "space_group": "P3m1", "property": "infrared spectrum", "method": {"name": "r²SCAN, from the harmonic vibrations at Γ and the Born charges", "program": "dft", "known_error": "In our tests of r²SCAN on 200 measured infrared and Raman lines of 41 crystals, half of the frequencies were within 1.6% and nine in ten within 7%, soft ones worst, but no intensity was compared with a measurement."}, "notes": ["By symmetry, the optical modes are 15A1 + 15E, seen in both Raman and infrared spectra.", "Only a few kinds of bond are examined in naming a mode's motion, so it may also stretch others.", "The lines are at their harmonic, transverse frequencies. Stability away from Γ wasn't calculated. Intensities are areas, averaged over directions and for a mole of the formula as it's written. A relative one has the largest as 100. Brackets give the direction of the field that is absorbed. Only the main shares of the kinetic energy are given.", "The remaining notes are on the crystal's structure and ground state.", "The gap in r²SCAN is typically 20 to 30% too narrow, by our tests."], "values": {"infrared_active_lines": 30, "strongest_line_cm-1": 274, "its_intensity_km_per_mol": 339, "total_intensity_km_per_mol": 532, "highest_polar_longitudinal_frequency_cm-1": 343, "lines": [{"frequency_cm-1": 34, "symmetry": "E (⊥ c)", "relative_intensity": 0, "raman_active": true, "kinetic_energy": "Zn 69%, S 31%"}, {"frequency_cm-1": 34, "symmetry": "E (⊥ c)", "relative_intensity": 0, "raman_active": true, "kinetic_energy": "Zn 69%, S 31%"}, {"frequency_cm-1": 58, "symmetry": "E (⊥ c)", "relative_intensity": 0, "raman_active": true, "kinetic_energy": "Zn 72%, S 28%"}, {"frequency_cm-1": 58, "symmetry": "E (⊥ c)", "relative_intensity": 0, "raman_active": true, "kinetic_energy": "Zn 72%, S 28%"}, {"frequency_cm-1": 69, "symmetry": "E (⊥ c)", "relative_intensity": 0, "raman_active": true, "kinetic_energy": "Zn 75%, S 25%"}, {"frequency_cm-1": 69, "symmetry": "E (⊥ c)", "relative_intensity": 0, "raman_active": true, "kinetic_energy": "Zn 75%, S 25%"}, {"frequency_cm-1": 72, "symmetry": "E (⊥ c)", "relative_intensity": 0, "raman_active": true, "kinetic_energy": "Zn 75%, S 25%"}, {"frequency_cm-1": 78, "symmetry": "A1 (∥ c)", "relative_intensity": 0, "raman_active": true, "kinetic_energy": "Zn 70%, S 30%"}, {"frequency_cm-1": 78, "symmetry": "A1 (∥ c)", "relative_intensity": 0, "raman_active": true, "kinetic_energy": "Zn 70%, S 30%"}, {"frequency_cm-1": 142, "symmetry": "A1 (∥ c)", "relative_intensity": 0, "raman_active": true, "kinetic_energy": "Zn 79%, S 21%"}, {"frequency_cm-1": 142, "symmetry": "A1 (∥ c)", "relative_intensity": 0, "raman_active": true, "kinetic_energy": "Zn 79%, S 21%"}, {"frequency_cm-1": 182, "symmetry": "A1 (∥ c)", "relative_intensity": 0, "raman_active": true, "kinetic_energy": "Zn 91%"}, {"frequency_cm-1": 183, "symmetry": "A1 (∥ c)", "relative_intensity": 0, "raman_active": true, "kinetic_energy": "Zn 91%"}, {"frequency_cm-1": 196, "symmetry": "A1 (∥ c)", "relative_intensity": 0, "raman_active": true, "kinetic_energy": "Zn 97%"}, {"frequency_cm-1": 272, "symmetry": "A1 (∥ c)", "relative_intensity": 54, "raman_active": true, "kinetic_energy": "S 67%, Zn 33%", "motion": "stretches Zn–S"}, {"frequency_cm-1": 274, "symmetry": "E (⊥ c)", "relative_intensity": 100, "raman_active": true, "kinetic_energy": "S 67%, Zn 33%", "motion": "stretches Zn–S"}, {"frequency_cm-1": 275, "symmetry": "E (⊥ c)", "relative_intensity": 0, "raman_active": true, "kinetic_energy": "S 69%, Zn 31%", "motion": "stretches Zn–S"}, {"frequency_cm-1": 276, "symmetry": "E (⊥ c)", "relative_intensity": 2, "raman_active": true, "kinetic_energy": "S 69%, Zn 31%", "motion": "stretches Zn–S"}, {"frequency_cm-1": 279, "symmetry": "E (⊥ c)", "relative_intensity": 0, "raman_active": true, "kinetic_energy": "S 72%, Zn 28%", "motion": "stretches Zn–S"}, {"frequency_cm-1": 279, "symmetry": "E (⊥ c)", "relative_intensity": 0, "raman_active": true, "kinetic_energy": "S 72%, Zn 28%", "motion": "stretches Zn–S"}, {"frequency_cm-1": 281, "symmetry": "E (⊥ c)", "relative_intensity": 0, "raman_active": true, "kinetic_energy": "S 74%, Zn 26%", "motion": "stretches Zn–S"}, {"frequency_cm-1": 286, "symmetry": "E (⊥ c)", "relative_intensity": 0, "raman_active": true, "kinetic_energy": "S 75%, Zn 25%", "motion": "stretches Zn–S"}, {"frequency_cm-1": 287, "symmetry": "E (⊥ c)", "relative_intensity": 0, "raman_active": true, "kinetic_energy": "S 75%, Zn 25%", "motion": "stretches Zn–S"}, {"frequency_cm-1": 338, "symmetry": "A1 (∥ c)", "relative_intensity": 0, "raman_active": true, "kinetic_energy": "S 90%", "motion": "stretches Zn–S"}, {"frequency_cm-1": 338, "symmetry": "A1 (∥ c)", "relative_intensity": 0, "raman_active": true, "kinetic_energy": "S 94%", "motion": "stretches Zn–S"}, {"frequency_cm-1": 339, "symmetry": "A1 (∥ c)", "relative_intensity": 0, "raman_active": true, "kinetic_energy": "S 92%", "motion": "stretches Zn–S"}, {"frequency_cm-1": 340, "symmetry": "A1 (∥ c)", "relative_intensity": 0, "raman_active": true, "kinetic_energy": "S 80%, Zn 20%", "motion": "stretches Zn–S"}, {"frequency_cm-1": 340, "symmetry": "A1 (∥ c)", "relative_intensity": 0, "raman_active": true, "kinetic_energy": "S 81%, Zn 19%", "motion": "stretches Zn–S"}, {"frequency_cm-1": 342, "symmetry": "A1 (∥ c)", "relative_intensity": 0, "raman_active": true, "kinetic_energy": "S 71%, Zn 29%", "motion": "stretches Zn–S"}, {"frequency_cm-1": 342, "symmetry": "A1 (∥ c)", "relative_intensity": 0, "raman_active": true, "kinetic_energy": "S 71%, Zn 29%", "motion": "stretches Zn–S"}]}, "measured": ["Measured on ZnS (ZnS structure): zone-centre LO phonon 350 cm⁻¹ (infrared reflectivity oscillator fit).", "Measured on ZnS (sphalerite, F-43m): zone-centre LO phonon 350 cm⁻¹ (298 K, natural grains in sulfide ore, Raman).", "Measured on ZnS (zincblende, F-43m): zone-centre LO phonon 352 cm⁻¹ (298 K)."], "structure": {"cell": {"a": 3.809, "c": 24.933}, "sites": [["Zn", "1a", 0, 0, 0], ["Zn", "1a", 0, 0, 0.2502], ["Zn", "1a", 0, 0, 0.5004], ["Zn", "1b", "1/3", "2/3", 0.125], ["Zn", "1b", "1/3", "2/3", 0.3754], ["Zn", "1b", "1/3", "2/3", 0.7502], ["Zn", "1c", "2/3", "1/3", 0.6252], ["Zn", "1c", "2/3", "1/3", 0.8752], ["S", "1a", 0, 0, 0.0936], ["S", "1a", 0, 0, 0.3439], ["S", "1a", 0, 0, 0.594], ["S", "1b", "1/3", "2/3", 0.2187], ["S", "1b", "1/3", "2/3", 0.4691], ["S", "1b", "1/3", "2/3", 0.8439], ["S", "1c", "2/3", "1/3", 0.7188], ["S", "1c", "2/3", "1/3", 0.9688]], "relaxed_in": "r²SCAN", "starting_structure": "a calculated one from the Materials Project"}, "ground_state": {"method": "r²SCAN", "program": "dft", "energy_above_hull_meV_per_atom": 0, "magnetic_order": "none"}, "notes_on_the_results": {"notes": ["The Born charges, as means over directions and each element's atoms, are 1.98 for Zn and −1.98 for S."]}, "run_times": {"this_property": ["r²SCAN DFPT Γ-point phonons, permittivity and Born charges with their ground state (16 atoms, 98 k-points, further k-points of its own for the field's response): 85 s on 16 vCPUs (AMD EPYC)."]}}